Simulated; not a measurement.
{"formula": "BaTmFe4O7", "space_group": "P2_1", "property": "band gap", "method": {"name": "HSE06, without phonons or spin–orbit coupling", "program": "our DFT code", "known_error": "In our tests on 44 magnetic insulators of 3d metals, HSE06 missed the measured gap, mostly an edge of absorption, by 0.7 eV on average, and was usually too wide."}, "notes": ["The least direct gap is taken within one spin.", "HSE06's band edges were sought on its k-mesh, at points where the ground state's bands lie at or near their edges, and where its own levels pointed to a narrower gap. So a place that symmetry doesn't fix is usually taken from those bands, and is only rough.", "Real 4f levels can lie within the gap, and absorb light below it.", "Coordinates of k are in the reciprocal axes of the conventional cell.", "The remaining notes are on the crystal's structure and ground state.", "Tm is calculated as trivalent, with its 4f electrons held in the core, so their moment and levels are left out. Its PAW file is pslibrary's, regenerated with an added f projector that was set by agreement with VASP.", "Tm's empty 4f level may really lie below the conduction band, and narrow the gap.", "r²SCAN+U can choose the wrong magnetic order, or give one to a crystal that really has none.", "With a U, an order of the d orbitals can distort a crystal far more than it really does."], "caution": "The crystal's structure or ground state is in some doubt; see the notes after the results.", "structure": {"cell": {"a": 6.247, "b": 9.094, "c": 6.261, "beta": 90.95}, "sites": [["Ba", "2a", 0.2317, 0, 0.2645], ["Tm", "2a", 0.2453, 0.2525, 0.7506], ["Fe", "2a", 0.0084, 0.8734, 0.7674], ["Fe", "2a", 0.2473, 0.6267, 0.4969], ["Fe", "2a", 0.2834, 0.6305, 0.9736], ["Fe", "2a", 0.496, 0.8714, 0.7343], ["O", "2a", 0.0294, 0.2425, 0.4625], ["O", "2a", 0.0424, 0.7763, 0.0354], ["O", "2a", 0.2204, 0.494, 0.7417], ["O", "2a", 0.2376, 0.4955, 0.2337], ["O", "2a", 0.2434, 0.0024, 0.7219], ["O", "2a", 0.438, 0.2216, 0.0487], ["O", "2a", 0.4637, 0.7757, 0.4384]], "relaxed_in": "r²SCAN+U (U = 2.5 eV on Fe)", "starting_structure": "a calculated one from the Materials Project"}, "values": {"band_gap_eV": 2.3, "gap_type": "between opposite spins", "valence_top_at": "near k = (0.44, 0, 0.3)", "conduction_bottom_at": "Γ", "least_direct_gap_eV": 2.33, "least_direct_gap_at": "Γ", "sizes_of_the_largest_moments_within_atomic_spheres_μB": {"Fe": 3.75, "O": 0.2}}, "ground_state": {"method": "r²SCAN+U", "program": "our DFT code", "energy_above_hull_meV_per_atom": 36, "band_gap_eV": 1.67, "magnetic_order_without_4f_moments": "ferrimagnetic", "kind_of_order_is_decided_in_this_method": false}, "notes_on_the_results": {"notes": ["The valence top is in the majority spin, and the conduction bottom in the other.", "The remaining notes are on the crystal's structure and ground state.", "The crystal's relaxation began in space group I-4 with 13 atoms in the primitive cell, and didn't keep that symmetry.", "The lowest calculated mixture of competing phases rests on the fitted energy of Fe, with which that metal's compounds are usually off by 0.1 eV for each of its atoms, and seldom by over 0.3. Alloys and other metal-rich compounds of Fe are left out in r²SCAN+U, and one of them might lower the mixture.", "The magnetic order is undecided, since the runs disagree on how the lowest states rank.", "Against the structure on which the magnetic orders were first compared, the lowest one's relaxation strains the crystal by up to 2.7% and shifts atoms by up to 0.19 Å."]}, "run_times": {"this_property": ["Our DFT code, HSE06 single point with band energies (26 atoms, 24 k-points, bands at 7 k-points, spin-polarised): 17 min on 16 vCPUs (AMD EPYC)."]}}